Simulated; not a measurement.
{"formula": "Cs3Y(PO4)2", "space_group": "P2_1", "property": "point defect", "of": {"defect": "Cs on Y's site", "site_is_one_of": [["Y", "2a", 0.1587, 0.1453, 0.6628], ["Y", "2a", 0.3428, 0.79, 0.3361]]}, "method": {"name": "r²SCAN supercell at one k-point, searched from several starting structures in PBEsol, corrected for its size, and set against HSE06's band edges", "program": "VASP 6.6.1, with our DFT code for the band edges and the permittivity, and pydefect 0.10.1 for the correction"}, "notes": ["Charges from 0 to −2 were calculated, in a supercell of 56 atoms whose images lie 10.3 Å apart. There, at one mean-value k-point, away from Γ, VASP relaxed seven defect structures with PBEsol, and then, with r²SCAN, the best at each charge that the defect held. A relaxation stops, often at its first step in the second functional, once it is predicted to gain under 4 meV more in the first or 8 meV in the second, and that gain is counted. One that runs out of steps may have up to 50 meV left. The size correction (after Kumagai and Oba) uses a static permittivity of 7.4 to 8.8 by axis.", "The remaining notes are on the crystal's structure and ground state.", "The gap in r²SCAN is typically 20 to 30% too narrow, by our tests."], "caution": "Some of these results are doubtful; see the notes after them.", "structure": {"cell": {"a": 10.253, "b": 10.378, "c": 10.591, "beta": 107.64}, "sites": [["Cs", "2a", 0.0099, 0, 0.2952], ["Cs", "2a", 0.0315, 0.35, 0.1659], ["Cs", "2a", 0.2728, 0.0624, 0.0662], ["Cs", "2a", 0.2811, 0.4776, 0.5184], ["Cs", "2a", 0.332, 0.5965, 0.9572], ["Cs", "2a", 0.4768, 0.8974, 0.7207], ["Y", "2a", 0.1587, 0.1453, 0.6628], ["Y", "2a", 0.3428, 0.79, 0.3361], ["P", "2a", 0.0978, 0.6704, 0.1491], ["P", "2a", 0.1334, 0.7984, 0.5762], ["P", "2a", 0.3627, 0.1351, 0.4261], ["P", "2a", 0.3991, 0.2735, 0.8464], ["O", "2a", 0.0119, 0.2486, 0.4992], ["O", "2a", 0.0228, 0.1529, 0.7928], ["O", "2a", 0.0565, 0.616, 0.0089], ["O", "2a", 0.1149, 0.9369, 0.6248], ["O", "2a", 0.1422, 0.8146, 0.1547], ["O", "2a", 0.201, 0.7119, 0.6939], ["O", "2a", 0.2185, 0.8039, 0.4783], ["O", "2a", 0.2282, 0.6024, 0.2411], ["O", "2a", 0.2672, 0.3391, 0.7559], ["O", "2a", 0.2795, 0.1238, 0.5238], ["O", "2a", 0.2908, 0.2207, 0.3088], ["O", "2a", 0.3634, 0.1266, 0.8314], ["O", "2a", 0.3854, 0.9982, 0.3764], ["O", "2a", 0.434, 0.3152, 0.9904], ["O", "2a", 0.4785, 0.8002, 0.2072], ["O", "2a", 0.4942, 0.6908, 0.4988]], "relaxed_in": "r²SCAN", "starting_structure": "a measured one from the Crystallography Open Database"}, "values": {"stable_charges": null, "transition_levels": null, "formation_energy_with_fermi_level_at_valence_band_top_eV": null, "formation_energy_with_fermi_level_in_mid_gap_eV": null}, "ground_state": {"method": "r²SCAN", "program": "our DFT code", "energy_above_hull_meV_per_atom": 0, "magnetic_order": "none"}, "notes_on_the_results": {"notes": ["The band edges are HSE06's, by our DFT code, 6.3 eV apart. Aligned by the mean electrostatic potential, HSE06's valence-band top lies 0.81 eV below r²SCAN's, and its conduction-band bottom 0.16 eV above r²SCAN's, whose gap is 5.28 eV with the supercell's settings. Unless it is said below, a deep level stays put while those edges move, so its depth changes by that edge's shift.", "The defect's levels aren't settled, since at a charge of 0 and −2 the whole cell rearranged. Started from the same rearrangement, the perfect supercell gains nothing that matters in PBEsol, so the rearrangement is the defect's own, and reaches too far for this cell.", "These further numbers aren't settled. States at a charge of 0 and −2 aren't counted, since the whole cell rearranged. If they are counted, then by r²SCAN's own states, at 0 and −2, (0/−2) lies 0.33 eV above the valence-band top. A carrier in a wide orbital is counted from its band edge there, and moves with it from r²SCAN to HSE06. The energy of so spread a hole depends on the cell. At its one k-point, the perfect crystal's highest filled level lies 0.00 eV below the valence-band top. The formation energy in mid-gap is then −0.31 eV, under the conditions of growth that favour the defect most."], "on_the_method": {"known_error": "This sort of defect wasn't checked systematically, but donors' levels deeper than 0.1 eV were 0.4 eV from measured ones on average, and anion vacancies' 0.6 eV; formation energies were 0.5 eV off for Schottky and Frenkel pairs, nearly all in halides, and a like calculation of neutral oxygen vacancies was 0.8 eV off."}}, "run_times": {"this_property": ["Our DFT code, r²SCAN single point (56 atoms, 12 k-points): 16 s on 16 vCPUs (AMD EPYC).", "Our DFT code, HSE06 single point with band energies (56 atoms, 6 k-points, bands at 1 k-point): 6.7 min on 32 vCPUs (Intel Xeon).", "Our DFT code, r²SCAN single point with band energies (56 atoms, 3×3×3 k-mesh, bands at 4 k-points): 20 s on 16 vCPUs (AMD EPYC).", "Our DFT code, r²SCAN DFPT Γ-point phonons, permittivity and Born charges with their ground state (56 atoms, 12 k-points, further k-points of its own for the field's response): 5.5 min on 16 vCPUs (AMD EPYC).", "pydefect, finite-size charge corrections, 6 runs: 2 to 4 s each on 4 vCPUs (AMD EPYC), summing to 18 s.", "Its runs, timed or not, include those on the perfect crystal, and any on an element, but not those behind its hull of competing phases."]}}